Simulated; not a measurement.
{"formula": "Mg6Ir5In", "space_group": "Cmmm", "property": "electric field gradients and quadrupole couplings", "method": {"name": "r²SCAN", "program": "dft", "known_error": "These runs use's own PAW data, which differ from the ground state's."}, "notes": ["The gradients are for atoms at rest. Vzz is the tensor's principal value of largest size. A coupling is the size of eQVzz/h, for the isotope's tabulated quadrupole moment Q (Stone, IAEA, INDC(NDS)-0833, 2021). A site's number counts its element's sites in the structure's order.", "Spin–orbit coupling is left out, which can move the gradients at and beside Ir and In. In our tests it moved some heavy elements' by next to nothing, and Bi's in Bi₂Se₃ by over half."], "caution": "Some of these results are doubtful; see the notes after them.", "structure": {"cell": {"a": 4.415, "b": 13.28, "c": 6.337}, "sites": [["Mg", "4k", 0, 0, 0.2285], ["Mg", "8n", 0, 0.3249, 0.2396], ["Ir", "2b", 0.5, 0, 0], ["Ir", "4i", 0, 0.1635, 0], ["Ir", "4j", 0, 0.1599, 0.5], ["In", "2c", 0.5, 0, 0.5]], "relaxed_in": "r²SCAN", "starting_structure": "a calculated one from the Alexandria database"}, "values": {"sites": {"Mg1": {"Vzz_1e21_V_per_m2": -0.95, "asymmetry": 0.95, "isotope": "25Mg", "quadrupole_coupling_size_MHz": 4.55, "highest_NQR_line_MHz": 1.21}, "Mg2": {"Vzz_1e21_V_per_m2": 0.59, "asymmetry": 0.82, "isotope": "25Mg", "quadrupole_coupling_size_MHz": 2.84, "highest_NQR_line_MHz": 0.775}, "Ir1": {"Vzz_1e21_V_per_m2": 19.2, "asymmetry": 0.08, "Vzz_axis": "along c", "isotope": "191Ir", "quadrupole_coupling_size_MHz": 380, "highest_NQR_line_MHz": 190}, "Ir2": {"Vzz_1e21_V_per_m2": 2.26, "asymmetry": 0.59, "Vzz_axis": "along c", "isotope": "191Ir", "quadrupole_coupling_size_MHz": 44.7, "highest_NQR_line_MHz": 23.6}, "Ir3": {"Vzz_1e21_V_per_m2": -11.6, "asymmetry": 0.08, "Vzz_axis": "along c", "isotope": "191Ir", "quadrupole_coupling_size_MHz": 229, "highest_NQR_line_MHz": 115}, "In": {"Vzz_1e21_V_per_m2": 5.98, "asymmetry": 0.19, "isotope": "115In", "quadrupole_coupling_size_MHz": 112, "highest_NQR_line_MHz": 18.5}}}, "ground_state": {"method": "r²SCAN", "program": "dft", "energy_above_hull_meV_per_atom": 62, "magnetic_order": "none"}, "notes_on_the_results": {"notes": ["At Ir2, a coarser mesh of k-points changes the gradient by 9%.", "By Löwdin's projections in the DFT code, Ir1's d orbitals hold 8.58 electrons, and dxy + dx²−y² − (dxz + dyz)/2 − dz² is −0.04, with z along the axis of Vzz; Ir2's d orbitals hold 8.62 electrons, and dxy + dx²−y² − (dxz + dyz)/2 − dz² is 0.00, with z along the axis of Vzz; Ir3's d orbitals hold 8.56 electrons, and dxy + dx²−y² − (dxz + dyz)/2 − dz² is −0.01, with z along the axis of Vzz. These counts move charge from anions to cations, so they compare only between sites with like neighbours, and to about 0.03 electron. A positive imbalance makes Vzz more positive, but uneven p orbitals, which aren't counted, often outweigh it.", "The gradient at Ir1, Ir2 and Ir3 is less sure than the known error says.", "At Mg1, Mg2 and In, a coarser mesh of k-points may change the gradient by up to a quarter, or by 0.04 × 10²¹ V/m² where it is small.", "Where the asymmetry is near 1, Vzz's sign and axis say little.", "The remaining notes are on the crystal's structure and ground state.", "The crystal's relaxation began in space group P2/m with 12 atoms in the primitive cell, and ended within 0.03 Å of the higher symmetry of space group Cmmm."]}, "run_times": {"this_property": ["r²SCAN single point with electric field gradients (12 atoms, 980 k-points): 1.9 min on 4 vCPUs (Intel Xeon).", "r²SCAN single point with electric field gradients on a coarser k-mesh as a check (12 atoms, 480 k-points): 47 s on 4 vCPUs (Intel Xeon).", "r²SCAN single point (12 atoms, 480 k-points): 12 s on 16 vCPUs (AMD EPYC).", "Together these used 14 vCPU-minutes."]}}